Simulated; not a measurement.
{"formula": "Nb2NiS4", "space_group": "C2/m", "property": "orbital make-up of the electronic states", "method": {"name": "r²SCAN, with Löwdin's projections of the states", "program": "our DFT code", "known_error": "In our tests on 61 crystals, our DFT code and VASP agreed within 0.05 eV on a centre and 1 point on a share nine times in ten, but another choice of orbitals often changes a share by 10 to 60% of itself, and typically moves a centre by 0.1 eV, or by 0.3 for an early metal's d and 0.7 for a metal's p."}, "notes": ["Our DFT code projects the states on free atoms' orbitals, made orthogonal by Löwdin's method, and our own script averages over energy, so counts and shares are approximate.", "A shell's centre is the mean energy of the middle 80% of its filled states, over all its element's atoms, and its marks are the means around their 10% and 90% points. Its count includes its share of the bonds, so a formally empty shell has one too.", "Energies are from the Fermi level, and states are counted down to −12 eV, or −17 for Nb 4d and S 3p. A shell may have gaps between its marks, so its centre is a mean and needn't be a level. Weight in a distant band can pull a mark far out, and the centre too.", "Densities of states are of both spins, and are converged to about 5%, except beside narrow peaks and in dips. Those at the Fermi level are averaged over about 0.1 eV, so beside a steep edge they take in its tail.", "The rest of the states lies in shells that aren't named, such as most elements' outer s, or in no orbital, as between the atoms. Most metals' empty p shells aren't projected on, so their neighbours' counts and shares take in part of that weight.", "The remaining notes are on the crystal's structure and ground state.", "Without a U, r²SCAN can turn an insulating sulfide or selenide with moments into a metal, as r²SCAN did GaV₄S₈ in our tests, though most such metals had no gap in HSE06 either.", "r²SCAN can give a metal moments that are too large, or that the real one lacks, and can choose the wrong order."], "caution": "The crystal's structure or ground state is in some doubt; see the notes after the results.", "values": {"filled_shells": {"Ni 3d": {"electrons_per_atom": 8.6, "centre_eV": -2.67, "lower_mark_eV": -4.8, "upper_mark_eV": -1.3}, "Nb 4d": {"electrons_per_atom": 4.1, "centre_eV": -3.2, "lower_mark_eV": null, "upper_mark_eV": -0.4}, "S 3p": {"electrons_per_atom": 4.5, "centre_eV": -4.19, "lower_mark_eV": -6.2, "upper_mark_eV": -1.8}}, "states_at_the_fermi_level_per_eV_per_atom": 0.49, "mean_states_per_eV_per_atom_in_ranges_from_the_fermi_level": {"−1.5 to 0 eV": 0.49, "−0.3 to 0 eV": 0.51, "0 to 0.3 eV": 0.4, "0 to 1.5 eV": 0.39}, "shares_at_the_fermi_level_percent": {"Nb 4d": 64, "S 3p": 17, "Ni 3d": 15, "the rest": 4}, "states_at_the_fermi_level_per_eV_per_atom_of_its_element": {"Ni 3d": 0.52, "Nb 4d": 1.09, "S 3p": 0.14}}, "structure": {"cell": {"a": 12.847, "b": 3.398, "c": 6.039, "beta": 116.61}, "sites": [["Ni", "2a", 0, 0, 0], ["Nb", "4i", 0.2577, 0, 0.3093], ["S", "4i", 0.1036, 0, 0.4426], ["S", "4i", 0.3674, 0, 0.0244]], "relaxed_in": "r²SCAN", "starting_structure": "a calculated one from the Alexandria database"}, "ground_state": {"method": "r²SCAN", "program": "our DFT code", "energy_above_hull_meV_per_atom": 88, "magnetic_order": "antiferromagnetic"}, "notes_on_the_results": {"notes": ["Part of Nb 4d lies far down, among the s bands, which pull its lower mark down to −9.2 eV, so that isn't given as a value.", "Within 1.5 eV of the Fermi level the density of states, per eV and atom and averaged over about 0.1 eV, is highest (0.57) at the lower end of that range. Within 1.5 eV of the Fermi level it is lowest (0.23) at +1.05 eV.", "The remaining notes are on the crystal's structure and ground state.", "The crystal lies 88 meV per atom above another structure of this formula, one built by analogy with a form of CsNb₂S₄, in space group Pnnm.", "In its magnetic order, a distortion strains the crystal by up to 0.3%, which is averaged out in the structure that is given."]}, "run_times": {"this_property": ["Our DFT code, r²SCAN single point with density of states (14 atoms, 252 k-points, 1,440-point k-mesh for the density of states, spin-polarised): 5.5 min on 16 vCPUs (Intel Xeon)."]}}